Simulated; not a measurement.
{"formula": "Ca2Fe2Si2C", "space_group": "C2/m", "property": "orbital make-up of the electronic states", "method": {"name": "r²SCAN, with Löwdin's projections of the states", "program": "our DFT code", "known_error": "In our tests on 61 crystals, our DFT code and VASP agreed within 0.05 eV on a centre and 1 point on a share nine times in ten, but another choice of orbitals often changes a share by 10 to 60% of itself, and typically moves a centre by 0.1 eV, or by 0.3 for an early metal's d and 0.7 for a metal's p."}, "notes": ["Our DFT code projects the states on free atoms' orbitals, made orthogonal by Löwdin's method, and our own script averages over energy, so counts and shares are approximate.", "A shell's centre is the mean energy of the middle 80% of its filled states, over all its element's atoms, and its marks are the means around their 10% and 90% points. Its count includes its share of the bonds, so a formally empty shell has one too.", "Energies are from the Fermi level, and states are counted down to −12 eV, or −17 for Si 3p and C 2p. A shell may have gaps between its marks, so its centre is a mean and needn't be a level. Weight in a distant band can pull a mark far out, and the centre too.", "Densities of states are of both spins, and are converged to about 5%, except beside narrow peaks and in dips. Those at the Fermi level are averaged over about 0.1 eV, so beside a steep edge they take in its tail.", "The rest of the states lies in shells that aren't named, such as most elements' outer s, or in no orbital, as between the atoms. Most metals' empty p shells aren't projected on, so their neighbours' counts and shares take in part of that weight.", "The empty d shell of Ca is projected on for the shares, and not for the counts.", "The d shell of Ca is wide enough to take in part of the neighbours' states, so its weight at the Fermi level can be too high.", "The remaining notes are on the crystal's structure and ground state.", "r²SCAN puts the magnetic metals Cr, Fe and Co too low in energy beside many of their compounds, so one that has been made can seem unstable, most of all where that element is among its competing phases.", "r²SCAN can give a metal moments that are too large, or that the real one lacks, and can choose the wrong order."], "structure": {"cell": {"a": 10.678, "b": 3.975, "c": 6.981, "beta": 130.8}, "sites": [["Ca", "4i", 0.4351, 0, 0.7029], ["Fe", "4i", 0.1976, 0, 0.0886], ["Si", "4i", 0.1631, 0, 0.7273], ["C", "2a", 0, 0, 0]], "relaxed_in": "r²SCAN", "starting_structure": "a calculated one, made by putting other elements into a structure from the Materials Project or the Crystallography Open Database and relaxing it with the learned potential PET-OMat"}, "values": {"filled_shells": {"Fe 3d": {"electrons_per_atom": 7.0, "centre_eV": -2.17, "lower_mark_eV": -4.2, "upper_mark_eV": -0.5}, "Si 3p": {"electrons_per_atom": 3.3, "centre_eV": -2.77, "lower_mark_eV": -5.0, "upper_mark_eV": -1.0}, "C 2p": {"electrons_per_atom": 3.4, "centre_eV": -3.39, "lower_mark_eV": -4.5, "upper_mark_eV": -1.4}}, "states_at_the_fermi_level_per_eV_per_atom": 0.55, "mean_states_per_eV_per_atom_in_ranges_from_the_fermi_level": {"−1.5 to 0 eV": 0.73, "−0.3 to 0 eV": 0.58, "0 to 0.3 eV": 0.36, "0 to 1.5 eV": 0.43}, "shares_at_the_fermi_level_percent": {"Fe 3d": 57, "Ca 3d": 15, "Si 3p": 13, "C 2p": 5, "the rest": 9}, "states_at_the_fermi_level_per_eV_per_atom_of_its_element": {"Ca 3d": 0.29, "Fe 3d": 1.1, "Si 3p": 0.26, "C 2p": 0.19}}, "ground_state": {"method": "r²SCAN", "program": "our DFT code", "energy_above_hull_meV_per_atom": 65, "magnetic_order": "antiferromagnetic"}, "notes_on_the_results": {"notes": ["Within 1.5 eV of the Fermi level the density of states, per eV and atom and averaged over about 0.1 eV, is highest (1.15) at −1.40 eV. It stays above half of that from −2.53 to −0.78 eV, which reaches beyond those 1.5 eV. Within 1.5 eV of the Fermi level it is lowest (0.24) at +0.35 eV."]}, "run_times": {"this_property": ["Our DFT code, r²SCAN single point with density of states, 2 runs (7 atoms, 10×10×10 k-mesh, 19×19×19 k-mesh for the density of states, spin-polarised): 4.0 to 4.1 min each on 16 vCPUs (AMD EPYC).", "Of these, the runs added for the analysis of the shells (methods run: r²SCAN) used 66 vCPU-minutes.", "Of these, the runs added for the analysis of the Fermi level (methods run: r²SCAN) used 65 vCPU-minutes.", "A calculation may also rest on runs that weren't added for it."]}}